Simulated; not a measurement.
{"formula": "Cs3As2Br9", "space_group": "P-3m1", "property": "spin–orbit splittings at the band edges", "method": {"name": "r²SCAN with spin–orbit coupling", "program": "dft", "known_error": "In our tests on 11 semiconductors with no atom heavier than tellurium, r²SCAN's split-off energies were typically 5% under the measured ones (in Carrier and Wei, arXiv:cond-mat/0403409), while its gaps are usually too narrow, and its spin splittings have had only one test against measurement (Sakano et al., arXiv:1205.3005)."}, "notes": ["The bands, and so the gap, were made self-consistent with spin–orbit coupling, with no atom moved.", "The crystal has an inversion, which with time reversal keeps every level twofold, so no band's spins are split.", "Coordinates of k are in the reciprocal axes of the conventional cell.", "The remaining notes are on the crystal's structure and ground state.", "The gap of a halide in r²SCAN+rVV10 is typically 25 to 35% too narrow, by our tests."], "structure": {"cell": {"a": 7.634, "c": 9.359}, "sites": [["Cs", "1a", 0, 0, 0], ["Cs", "2d", "1/3", "2/3", 0.3245], ["As", "2d", "1/3", "2/3", 0.8114], ["Br", "3e", 0.5, 0, 0], ["Br", "6i", 0.1735, 0.8265, 0.6674]], "relaxed_in": "r²SCAN+rVV10", "starting_structure": "a calculated one from the Open Quantum Materials Database"}, "values": {"r²SCAN_gap_without_the_coupling_eV": 2.12, "r²SCAN_gap_with_the_coupling_eV": 2.07, "valence_top_at": "near k = (0.04, 0.04, 0)", "conduction_bottom_at": "Γ", "valence_spin_splitting_meV": 0, "valence_spin_splitting_coefficient_α_eV_Å": 0, "conduction_spin_splitting_meV": 0, "conduction_spin_splitting_coefficient_α_eV_Å": 0}, "ground_state": {"method": "r²SCAN+rVV10", "program": "dft", "energy_above_hull_meV_per_atom": 0, "magnetic_order": "none"}, "notes_on_the_results": {"notes": ["Without the coupling, neither edge is a threefold level that lies clear of the other bands, so no split-off energy is given.", "The remaining notes are on the crystal's structure and ground state.", "The crystal's relaxation began in space group P321 with 14 atoms in the primitive cell, and ended within 0.03 Å of the higher symmetry of space group P-3m1."]}, "run_times": {"this_property": ["r²SCAN single point, 2 runs (14 atoms): 10 s (18 k-points) and 20 s (100 k-points) on 4 vCPUs (Intel Xeon).", "r²SCAN single point with band energies, 2 runs (14 atoms, 18 k-points): 14 s (bands at 15 k-points) and 19 s (bands at 24 k-points) on 4 vCPUs (Intel Xeon).", "r²SCAN+SOC single point with band energies (14 atoms, 18 k-points, with a search for the band edges over many further k-points): 17 s on 16 vCPUs (Intel Xeon).", "Together these used 8.7 vCPU-minutes."]}}